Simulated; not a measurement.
{"formula": "LaY3V4O16", "space_group": "C222", "property": "electric field gradients and quadrupole couplings", "method": {"name": "r²SCAN", "program": "dft", "known_error": "In our tests on 74 crystals, 83 quadrupole couplings of various elements lay typically 10% from the measured ones, and within 25% four times in five, though small ones can be far off."}, "notes": ["The gradients are for atoms at rest. Vzz is the tensor's principal value of largest size. A coupling is the size of eQVzz/h, for the isotope's tabulated quadrupole moment Q (Stone, IAEA, INDC(NDS)-0833, 2021). A site's number counts its element's sites in the structure's order.", "The remaining notes are on the crystal's structure and ground state.", "In our tests on thirteen oxides of pentavalent V, the gap in r²SCAN was from 13% narrower than the measured one to 30% wider, and more often wider."], "structure": {"cell": {"a": 6.353, "b": 10.169, "c": 10.232}, "sites": [["La", "2a", 0, 0, 0], ["Y", "2c", 0.5, 0, 0.5], ["Y", "4k", 0.25, 0.25, 0.2549], ["V", "2b", 0, 0.5, 0], ["V", "2d", 0, 0, 0.5], ["V", "4k", 0.25, 0.25, 0.7403], ["O", "8l", 0.0745, 0.1621, 0.831], ["O", "8l", 0.0768, 0.3428, 0.6518], ["O", "8l", 0.1656, 0.4064, 0.0931], ["O", "8l", 0.1719, 0.0914, 0.4089]], "relaxed_in": "r²SCAN", "starting_structure": "a guess, made by putting other elements into another crystal's structure, and relaxing or resizing it with learned potentials"}, "values": {"sites": {"La": {"Vzz_1e21_V_per_m2": -3.39, "asymmetry": 0.13, "isotope": "139La", "quadrupole_coupling_size_MHz": 16.9, "highest_NQR_line_MHz": 3.61}, "Y1": {"Vzz_1e21_V_per_m2": 6.22, "asymmetry": 0.26}, "Y2": {"Vzz_1e21_V_per_m2": 3.1, "asymmetry": 0.12}, "V1": {"Vzz_1e21_V_per_m2": -2.58, "asymmetry": 0.02, "Vzz_axis": "along a", "isotope": "51V", "quadrupole_coupling_size_MHz": 3.25, "highest_NQR_line_MHz": 0.696}, "V2": {"Vzz_1e21_V_per_m2": -3.91, "asymmetry": 0.05, "Vzz_axis": "along a", "isotope": "51V", "quadrupole_coupling_size_MHz": 4.92, "highest_NQR_line_MHz": 1.05}, "V3": {"Vzz_1e21_V_per_m2": -5.13, "asymmetry": 0.02, "Vzz_axis": "along a", "isotope": "51V", "quadrupole_coupling_size_MHz": 6.46, "highest_NQR_line_MHz": 1.38}, "O1": {"Vzz_1e21_V_per_m2": 2.04, "asymmetry": 0.5, "isotope": "17O", "quadrupole_coupling_size_MHz": 1.26, "highest_NQR_line_MHz": 0.362}, "O2": {"Vzz_1e21_V_per_m2": 1.97, "asymmetry": 0.69, "isotope": "17O", "quadrupole_coupling_size_MHz": 1.22, "highest_NQR_line_MHz": 0.34}, "O3": {"Vzz_1e21_V_per_m2": 1.97, "asymmetry": 0.65, "isotope": "17O", "quadrupole_coupling_size_MHz": 1.22, "highest_NQR_line_MHz": 0.342}, "O4": {"Vzz_1e21_V_per_m2": 2.12, "asymmetry": 0.65, "isotope": "17O", "quadrupole_coupling_size_MHz": 1.31, "highest_NQR_line_MHz": 0.367}}}, "ground_state": {"method": "r²SCAN", "program": "dft", "energy_above_hull_meV_per_atom": 9, "magnetic_order": "none"}, "notes_on_the_results": {"notes": ["By Löwdin's projections, V1's d orbitals hold 3.28 electrons, and dxy + dx²−y² − (dxz + dyz)/2 − dz² is −0.02, with z along the axis of Vzz; V2's d orbitals hold 3.26 electrons, and dxy + dx²−y² − (dxz + dyz)/2 − dz² is −0.01, with z along the axis of Vzz; V3's d orbitals hold 3.27 electrons, and dxy + dx²−y² − (dxz + dyz)/2 − dz² is −0.02, with z along the axis of Vzz. These counts move charge from anions to cations, so they compare only between sites with like neighbours, and to about 0.03 electron. A positive imbalance makes Vzz more positive, but uneven p orbitals, which aren't counted, often outweigh it."]}, "run_times": {"this_property": ["r²SCAN single point with electric field gradients (24 atoms, 120 k-points): 13 s on 16 vCPUs (AMD EPYC).", "r²SCAN single point (24 atoms, 120 k-points): 22 s on 16 vCPUs (AMD EPYC).", "Together these used 9.3 vCPU-minutes."]}}